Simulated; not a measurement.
{"formula": "Cr", "space_group": "Im-3m", "property": "phonon-limited electrical resistivity", "method": {"name": "An attempt at harmonic phonons and their coupling to the electrons by linear response in r²SCAN, without spin–orbit coupling, and then at the Boltzmann equation, whose result our own script scales to the converged plasma energy", "program": "dft", "known_error": "In our tests it gave 0.8 to 1.4 times the measured resistivities of 15 elements, and over twice that of Cd."}, "notes": ["The remaining notes are on the crystal's structure and ground state.", "r²SCAN can give a metal moments that are too large, or that the real one lacks, and can choose the wrong order.", "r²SCAN's large moments on Cr made several metals' volumes over 5% too large in our tests."], "caution": "Some of these results are doubtful; see the notes after them.", "structure": {"cell": {"a": 2.961}, "sites": [["Cr", "2a", 0, 0, 0]], "relaxed_in": "r²SCAN", "starting_structure": "a measured one from the Crystallography Open Database"}, "values": {"resistivity_300K_microohm_cm": null}, "measured": ["The measured resistivity is 12.5 μΩ cm, at 293 K (quoted by Wikipedia).", "A measured resistivity includes scattering by defects, and in a magnet by spins."], "ground_state": {"method": "r²SCAN", "program": "dft", "energy_above_hull_meV_per_atom": 0, "magnetic_order": "antiferromagnetic"}, "notes_on_the_results": {"notes": ["No value is given. The ground state has moments, which a run in PBEsol didn't keep, and this calculation is of the crystal without them.", "The run for the linear response has 5.7 times as many states at the Fermi level as the ground state's, so its coupling could be that of another state. Relaxed again, its volume is 12.8% smaller. The run's numbers follow all the same. They may be far off.", "The DFT code relaxed the crystal again in r²SCAN, where its volume is 12.8% smaller. Linear response gave its harmonic phonons and their coupling to the electrons, on a mesh that stands for a supercell 15 Å wide. The electrons' smearing of 0.4 eV, with which the phonons were calculated, can hide a weak charge-density wave.", "By the Boltzmann equation, phonons give a perfect crystal 7.05 μΩ cm at 300 K.", "Carriers, in r²SCAN: a plasma energy of 7.11 eV, 0.59 states per eV per atom at the Fermi level, and a root mean square speed of 0.61 × 10⁶ m/s.", "Scattering: λ = 0.37, and λ_tr = 0.36 with each collision counted by how much it turns the current. Half of λ_tr comes from phonons under 30.6 meV. The lifetime, by Drude's formula, is 13.7 fs.", "In μΩ cm, the resistivity is 1207 λ_tr over the square of the plasma energy in eV, times 0.88 for how fully 300 K excites the phonons, and times 0.94 for the rest: the current favours the states that scatter least, and the bands change within kT of the Fermi level. With only the temperature and the phonons' excitation changed, as in Ziman's formula, it rises by 0.417% per K at 300 K, and falls to 0.45 μΩ cm at 77 K, where that formula errs high.", "The mean free path, weighted by the current, is 10.2 nm. A square wire 8 nm wide would have 16.2 μΩ cm, if its walls scatter every electron diffusely.", "By Drude's formula, the resistivity is scaled from the plasma energy on the Fermi surface's mesh to the converged one. The mean free path isn't scaled, and its change with the mesh isn't given. With an eighth of the points on the mesh for the Fermi surface, the resistivity comes out 2% lower, and the wire's differs by 1%. The full mesh's density of states is within 3% of the converged one. The phonons' own mesh wasn't refined.", "The remaining notes are on the crystal's structure and ground state.", "Its volume ends 8% larger than in the measured structure from which it began, which is beyond the usual error.", "Learned potentials relaxed some other structures of this formula and put them higher, and DFT didn't calculate them, so one may still be lower."]}, "run_times": {"this_property": ["r²SCAN single point (1 atom, 9×9×9 k-mesh): 1 s on 4 vCPUs (Intel Xeon).", "r²SCAN relaxation, 2 runs (1 atom): 5 s (27×27×27 k-mesh, 3 steps) and 7 s (19×19×19 k-mesh, 7 steps) on 4 vCPUs.", "r²SCAN DFPT electron–phonon coupling with its ground state, Boltzmann resistivity and Eliashberg equations (1 atom, 18×18×18 k-mesh, 6×6×6 q-mesh, 48×48×48 fine k- and q-mesh): 17 min on 16 vCPUs (AMD EPYC).", "Together these used 4.6 vCPU-hours."]}}